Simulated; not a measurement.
{"formula": "Sr2CuSn3", "space_group": "Fmmm", "property": "optical response and colour of a metal", "method": {"name": "r²SCAN", "program": "dft", "known_error": "In our tests on 21 metals, its reflectance near 633 nm missed the measured one by 4 percentage points in the median, but by 19 to 28 in copper, TiN and AuAl₂, and in an earlier test by 38 in VN."}, "notes": ["The spectrum is that of independent particles, without local fields or spin–orbit coupling. The free electrons' damping isn't calculated, but taken as 0.1 eV. The transitions between bands are smeared by 0.1 eV, and their lifetimes, which would smooth peaks and dips, are left out.", "A reflectance is a flat surface's at normal incidence, and the colour is that of its mirror reflection in daylight. They and ε are means over polarisations. The film is free-standing and has that mean ε, and the sunlight is AM1.5G. The sphere is far smaller than the wavelength, and a value for a range is a mean over photon energy.", "The lowest plasmon is taken as the first energy at which ε₁ rises through zero with an ε₂ under 2, or under 5 if that zero is sharp. The strongest peak of energy loss can lie far higher. Over 8 eV ε₁ often grazes zero, so the plasmon can be many eV wide, and another zero could have counted. Its energy hasn't been tested against measurement."], "values": {"unscreened_plasma_energy_of_free_electrons_eV": 1.82, "least_unscreened_plasma_energy_over_polarisations_eV": 1.36, "polarisation_of_plasmon_and_onset": "along a", "lowest_plasmon_eV": 11.69, "interband_onset_eV": null, "reflectance_percent": {"450 nm": 45, "550 nm": 50, "633 nm": 48, "650 nm": 48}, "permittivity_at_633_nm": {"ε1": 5.7, "ε2": 24}, "interband_ε2": {"0.5 eV": 23, "0.75 eV": 18, "1 eV": 15, "1.25 eV": 12, "1.5 eV": 15, "2 eV": 23, "3 eV": 12, "5 eV": 5.1}, "colour_CIELAB": {"L*": 76, "a*": -2, "b*": 4, "C*": 4}, "sunlight_absorbed_by_an_opaque_piece_percent": 54, "daylight_through_a_10_nm_film_percent": 24, "width_of_hyperbolic_range_eV": 0.0, "absorption_of_a_small_sphere_in_water_um2_per_um3": {"400 to 700 nm": 13, "700 to 1350 nm": 4.8}, "mean_interband_ε2_from_800_to_2500_nm": 16}, "structure": {"cell": {"a": 9.23, "b": 9.626, "c": 16.036}, "sites": [["Sr", "8f", 0.25, 0.25, 0.25], ["Sr", "8h", 0, 0.2408, 0], ["Cu", "8i", 0, 0, 0.3317], ["Sn", "8i", 0, 0, 0.1747], ["Sn", "16n", 0.2332, 0, 0.4125]], "relaxed_in": "r²SCAN", "starting_structure": "a calculated one from the Alexandria database"}, "ground_state": {"method": "r²SCAN", "program": "dft", "energy_above_hull_meV_per_atom": 11, "magnetic_order": "none"}, "notes_on_the_results": {"notes": ["The free electrons' plasma energy is 1.82 eV (2.0 along a, 1.4 along b and 2.0 along c). The plasmon is given for light polarised along a, where the crystal conducts best. That polarisation's ε₁ first rises through zero at 0.37 eV, but with an ε₂ of 36 that is too damped to count as a plasmon. The lowest zero that is sharp, or has little loss, is the plasmon at 11.69 eV.", "Up to 8 eV, the mean ε₂ of the transitions between bands has local peaks of 24 at 1.9 eV and 5.9 at 5.9 eV. For light polarised along a, the ε₂ of the transitions between bands is already over 1 at 0.3 eV, the lowest energy that is looked at, so no onset is given. A clear window, in which it stays under 1 just above the plasmon, is looked for only where the plasmon lies under 5 eV.", "At 633 nm, by axis, ε is 3.7 + 32i along a, 6.9 + 4.9i along b and 6.5 + 34i along c. Depending on the polarisation, it reflects 59% along a, 26% along b and 60% along c, a contrast of 33 points by the unrounded values.", "The absorption of a small sphere of it in water has no strong, clear peak between 0.5 and 5 eV, but rises to 95 μm² per μm³ by 5 eV. The sphere's plasmon needs ε₁ near −3.5 and a small ε₂.", "From 2.04 eV to 5.96 eV, ε₁ is negative for one polarisation and positive for another, and that is the widest of several such stretches. But to count as hyperbolic it has to be larger in size than ε₂ in both, and no such range is 0.05 eV wide. Within that stretch it comes nearest at 3.94 eV, where ε is −3.8 + 11i along a, 3.4 + 8.3i along b and −4.4 + 11i along c."]}, "run_times": {"this_property": ["r²SCAN single point with independent-particle optics (12 atoms, 192 k-points, 48-point k-mesh for the optics, 199 bands, k·p interpolation between the k-points): 3.2 min on 4 vCPUs (AMD EPYC)."]}}